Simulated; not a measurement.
{"series": "Ions by the loss of NMe2 from TiFₙ(NMe2), in the gas", "what_changes": "the number of F ligands, n", "about": "These values are gathered from the members' own records, and the series may have further members that aren't given here. A pair of members is compared in the methods that have both. The methods disagree on it if two put it in opposite orders, each by more than any stated margin, and it's otherwise too close to tell if one is within that margin. Signs are counted likewise. A percentage is null where the mean size is within the margin. Agreement between methods doesn't show that they're right.", "quantities": [{"quantity": "the threshold at 0 K of dissociative attachment, with the electron on what is lost, in eV", "methods_and_checks": ["A threshold is the least energy that an electron has to bring for the parts at rest, with no barrier or resonance calculated, and a negative one means that the step gives out energy. Single points in PySCF, in a triple-zeta basis with diffuse functions (quadruple zeta for CCSD(T)), on ωB97X-D3(BJ) structures, with a shared spin–orbit shift and, unless the value is vertical, zero-point energy. A member may never have been made. Each ion has the lowest form that any start reached. Other isomers weren't searched for, and may lie lower. Thresholds of attachment aren't checked against measurements."], "members": [{"member": "e⁻ + Ti(NMe2) → Ti + NMe2⁻", "note": "The methods disagree on the spin of Ti: the quintet is lower in r²SCAN-D4, by up to 0.37 eV. The relaxed Ti is taken as the triplet in every method. The doublet of Ti(NMe2) lies too close to its quartet to be sure of its spin.", "ωB97M-V": 2.22, "PBE0-D3(BJ)": 2.7, "r²SCAN-D4": 3.07, "B2GP-PLYP-D3(BJ)": 2.28, "CCSD(T)": 2.31}, {"member": "e⁻ + TiF(NMe2) → TiF + NMe2⁻", "ωB97M-V": 2.98, "PBE0-D3(BJ)": 3.02, "r²SCAN-D4": 3.08, "B2GP-PLYP-D3(BJ)": 3.14, "CCSD(T)": 3.28}, {"member": "e⁻ + TiF2(NMe2) → TiF2 + NMe2⁻", "ωB97M-V": 3.12, "PBE0-D3(BJ)": 3.18, "r²SCAN-D4": 3.26, "B2GP-PLYP-D3(BJ)": 3.25, "CCSD(T)": 3.4}, {"member": "e⁻ + TiF3(NMe2) → TiF3 + NMe2⁻", "ωB97M-V": 2.55, "PBE0-D3(BJ)": 2.68, "r²SCAN-D4": 2.87, "B2GP-PLYP-D3(BJ)": 2.84, "CCSD(T)": 2.87}], "agreement": {"margin": 0.05, "all methods": {"on_each_member's_sign": {"agree": 4, "disagree": 0}, "on_each_pair's_order": {"agree": 4, "disagree": 1, "too_close_to_tell": 1}}, "PBE0-D3(BJ) against ωB97M-V": {"on_each_member's_sign": {"agree": 4, "disagree": 0}, "on_each_pair's_order": {"agree": 5, "disagree": 0, "too_close_to_tell": 1}, "mean_difference": 0.178, "mean_absolute_difference_as_percent_of_the_mean_size": 6.5, "mean_absolute_difference_in_changes_between_members_as_percent_of_their_mean_size": 44.4}, "r²SCAN-D4 against ωB97M-V": {"on_each_member's_sign": {"agree": 4, "disagree": 0}, "on_each_pair's_order": {"agree": 4, "disagree": 1, "too_close_to_tell": 1}, "mean_difference": 0.352, "mean_absolute_difference_as_percent_of_the_mean_size": 13.0, "mean_absolute_difference_in_changes_between_members_as_percent_of_their_mean_size": 77.6}, "B2GP-PLYP-D3(BJ) against ωB97M-V": {"on_each_member's_sign": {"agree": 4, "disagree": 0}, "on_each_pair's_order": {"agree": 6, "disagree": 0}, "mean_difference": 0.16, "mean_absolute_difference_as_percent_of_the_mean_size": 5.9, "mean_absolute_difference_in_changes_between_members_as_percent_of_their_mean_size": 23.0}, "CCSD(T) against ωB97M-V": {"on_each_member's_sign": {"agree": 4, "disagree": 0}, "on_each_pair's_order": {"agree": 6, "disagree": 0}, "mean_difference": 0.247, "mean_absolute_difference_as_percent_of_the_mean_size": 9.1, "mean_absolute_difference_in_changes_between_members_as_percent_of_their_mean_size": 22.7}}}, {"quantity": "the threshold at 0 K of dissociative ionisation, in eV", "methods_and_checks": ["A threshold is the least energy that an electron has to bring for the parts at rest, with no barrier or resonance calculated, and a negative one means that the step gives out energy. Single points in PySCF, in a triple-zeta basis with diffuse functions (quadruple zeta for CCSD(T)), on ωB97X-D3(BJ) structures, with a shared spin–orbit shift and, unless the value is vertical, zero-point energy. A member may never have been made. Each ion has the lowest form that any start reached. Other isomers weren't searched for, and may lie lower. The check that follows covers only the members that are marked as within it. On 16 measured thresholds of dissociative ionisation (of halomethanes, three hydrides and three carbonyls), ωB97M-V is off by a mean of 0.25 eV (2.1%), which passes the limit of 3% that was set beforehand, as do its trends."], "members": [{"member": "e⁻ + Ti(NMe2) → Ti⁺ + NMe2 + 2 e⁻", "note": "ωB97M-V is 0.62 eV from CCSD(T) for this value, so the main value is unsure. The doublet of Ti(NMe2) lies too close to its quartet to be sure of its spin.", "ωB97M-V": 9.28, "PBE0-D3(BJ)": 9.52, "r²SCAN-D4": 9.59, "B2GP-PLYP-D3(BJ)": 9.56, "CCSD(T)": 9.9}, {"member": "e⁻ + TiF(NMe2) → TiF⁺ + NMe2 + 2 e⁻", "note": "ωB97M-V is 0.45 eV from CCSD(T) for this value, so the main value is unsure.", "ωB97M-V": 10.27, "PBE0-D3(BJ)": 10.42, "r²SCAN-D4": 10.62, "B2GP-PLYP-D3(BJ)": 10.49, "CCSD(T)": 10.72}, {"member": "e⁻ + TiF2(NMe2) → TiF2⁺ + NMe2 + 2 e⁻", "note": "ωB97M-V is 0.36 eV from CCSD(T) for this value, so the main value is unsure.", "ωB97M-V": 11.43, "PBE0-D3(BJ)": 11.47, "r²SCAN-D4": 11.53, "B2GP-PLYP-D3(BJ)": 11.61, "CCSD(T)": 11.79}, {"member": "e⁻ + TiF3(NMe2) → TiF3⁺ + NMe2 + 2 e⁻", "ωB97M-V": 12.48, "PBE0-D3(BJ)": 12.44, "r²SCAN-D4": 12.32, "B2GP-PLYP-D3(BJ)": 12.66, "CCSD(T)": 12.79}], "agreement": {"margin": 0.05, "all methods": {"on_each_member's_sign": {"agree": 4, "disagree": 0}, "on_each_pair's_order": {"agree": 6, "disagree": 0}}, "PBE0-D3(BJ) against ωB97M-V": {"on_each_member's_sign": {"agree": 4, "disagree": 0}, "on_each_pair's_order": {"agree": 6, "disagree": 0}, "mean_difference": 0.0975, "mean_absolute_difference_as_percent_of_the_mean_size": 1.1, "mean_absolute_difference_in_changes_between_members_as_percent_of_their_mean_size": 8.8}, "r²SCAN-D4 against ωB97M-V": {"on_each_member's_sign": {"agree": 4, "disagree": 0}, "on_each_pair's_order": {"agree": 6, "disagree": 0}, "mean_difference": 0.15, "mean_absolute_difference_as_percent_of_the_mean_size": 2.1, "mean_absolute_difference_in_changes_between_members_as_percent_of_their_mean_size": 16.2}, "B2GP-PLYP-D3(BJ) against ωB97M-V": {"on_each_member's_sign": {"agree": 4, "disagree": 0}, "on_each_pair's_order": {"agree": 6, "disagree": 0}, "mean_difference": 0.215, "mean_absolute_difference_as_percent_of_the_mean_size": 2.0, "mean_absolute_difference_in_changes_between_members_as_percent_of_their_mean_size": 3.2}, "CCSD(T) against ωB97M-V": {"on_each_member's_sign": {"agree": 4, "disagree": 0}, "on_each_pair's_order": {"agree": 6, "disagree": 0}, "mean_difference": 0.435, "mean_absolute_difference_as_percent_of_the_mean_size": 4.0, "mean_absolute_difference_in_changes_between_members_as_percent_of_their_mean_size": 9.5}}}, {"quantity": "the threshold at 0 K of dissociative attachment, with the electron on what remains, in eV", "methods_and_checks": ["A threshold is the least energy that an electron has to bring for the parts at rest, with no barrier or resonance calculated, and a negative one means that the step gives out energy. Single points in PySCF, in a triple-zeta basis with diffuse functions (quadruple zeta for CCSD(T)), on ωB97X-D3(BJ) structures, with a shared spin–orbit shift and, unless the value is vertical, zero-point energy. A member may never have been made. Each ion has the lowest form that any start reached. Other isomers weren't searched for, and may lie lower. Thresholds of attachment aren't checked against measurements."], "members": [{"member": "e⁻ + Ti(NMe2) → Ti⁻ + NMe2", "note": "The doublet of Ti(NMe2) lies too close to its quartet to be sure of its spin.", "ωB97M-V": 2.63, "PBE0-D3(BJ)": 2.71, "r²SCAN-D4": 2.64, "B2GP-PLYP-D3(BJ)": 2.86, "CCSD(T)": 2.92}, {"member": "e⁻ + TiF(NMe2) → TiF⁻ + NMe2", "ωB97M-V": 2.48, "PBE0-D3(BJ)": 2.62, "r²SCAN-D4": 2.76, "B2GP-PLYP-D3(BJ)": 2.69, "CCSD(T)": 2.71}, {"member": "e⁻ + TiF2(NMe2) → TiF2⁻ + NMe2", "ωB97M-V": 2.52, "PBE0-D3(BJ)": 2.74, "r²SCAN-D4": 2.83, "B2GP-PLYP-D3(BJ)": 2.73, "CCSD(T)": 2.81}, {"member": "e⁻ + TiF3(NMe2) → TiF3⁻ + NMe2", "note": "ωB97M-V is 0.45 eV from CCSD(T) for this value, so the main value is unsure. In the reference determinant of CCSD(T), TiF3⁻ is a mixture of spins (⟨S²⟩ is 0.57, against 0.00 for a pure singlet), which makes CCSD(T) less sure.", "ωB97M-V": 1.95, "PBE0-D3(BJ)": 2.19, "r²SCAN-D4": 2.42, "B2GP-PLYP-D3(BJ)": 2.38, "CCSD(T)": 2.4}], "agreement": {"margin": 0.05, "all methods": {"on_each_member's_sign": {"agree": 4, "disagree": 0}, "on_each_pair's_order": {"agree": 3, "disagree": 2, "too_close_to_tell": 1}}, "PBE0-D3(BJ) against ωB97M-V": {"on_each_member's_sign": {"agree": 4, "disagree": 0}, "on_each_pair's_order": {"agree": 4, "disagree": 0, "too_close_to_tell": 2}, "mean_difference": 0.17, "mean_absolute_difference_as_percent_of_the_mean_size": 7.1, "mean_absolute_difference_in_changes_between_members_as_percent_of_their_mean_size": 26.9}, "r²SCAN-D4 against ωB97M-V": {"on_each_member's_sign": {"agree": 4, "disagree": 0}, "on_each_pair's_order": {"agree": 3, "disagree": 2, "too_close_to_tell": 1}, "mean_difference": 0.268, "mean_absolute_difference_as_percent_of_the_mean_size": 11.2, "mean_absolute_difference_in_changes_between_members_as_percent_of_their_mean_size": 67.8}, "B2GP-PLYP-D3(BJ) against ωB97M-V": {"on_each_member's_sign": {"agree": 4, "disagree": 0}, "on_each_pair's_order": {"agree": 5, "disagree": 0, "too_close_to_tell": 1}, "mean_difference": 0.27, "mean_absolute_difference_as_percent_of_the_mean_size": 11.3, "mean_absolute_difference_in_changes_between_members_as_percent_of_their_mean_size": 32.7}, "CCSD(T) against ωB97M-V": {"on_each_member's_sign": {"agree": 4, "disagree": 0}, "on_each_pair's_order": {"agree": 5, "disagree": 0, "too_close_to_tell": 1}, "mean_difference": 0.315, "mean_absolute_difference_as_percent_of_the_mean_size": 13.2, "mean_absolute_difference_in_changes_between_members_as_percent_of_their_mean_size": 31.7}}}]}